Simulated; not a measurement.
{"fragment": "F", "formula": "F", "face": "CoAl(110)", "about": "Part of a network of reactions for the thermal atomic layer deposition of CoAl on itself. The slab was cut from the crystal at rev-vdW-DF2's lattice (a = 2.839 Å), and is 6.2 Å thick, with its lowest 50% of atoms held and Al and Co outermost. It's the face that NiAl and RhAl have lowest in rev-vdW-DF2, and its surface energy is 5% above that of CoAl's own lowest, (210), at the middle of the film's range of chemical potentials. In rev-vdW-DF2's tests of this slab with Cl, CO and an adatom, a finer k-mesh than the energies' moved an energy of adsorption by up to 0.02 eV (0.8%), a wider cell (where the site was the same) by 0.006 eV (0.3%), and more held layers by 0.04 eV (1.9%), where the percentages are of those energies' mean size. The clean slab has no moment in rev-vdW-DF2, but r²SCAN+rVV10 has a magnetic state that is 41 meV an atom lower, which isn't used.", "method": "Plane-wave PAW DFT. rev-vdW-DF2 made the structures and vibrations, from starts that learned potentials proposed, and r²SCAN+rVV10, optB88-vdW and RPBE are single points on those structures. optB88-vdW is close kin to rev-vdW-DF2, so their agreement shows little, and RPBE has no dispersion, so it binds large fragments too weakly. A star marks what is adsorbed. Each fragment is alone in its cell on a clean face, where a film that grows is crowded and rough. Energies are electronic, with no zero-point energy unless they say so. The slab is Al32Co32, with its lowest 32 atoms held, in a cell of 0.91 nm² by 20 Å, with a dipole correction. Its k-mesh is 2×2 shifted for structures and 3×3 shifted for energies, which are extrapolated from a Gaussian smearing of 0.2 eV. Each energy had a search for lower electronic states. rev-vdW-DF2's also tested for a magnet, and the other methods have spin only where it found one. Free molecules and solids were relaxed in rev-vdW-DF2 too, in cells and meshes of their own, and each method has one cutoff for them and the slab. Atoms count as bonded within 1.22 times the sum of their covalent radii plus 0.1 Å, and hollows of different stacking aren't told apart. Wavenumbers are with the slab held still, so by the reduced mass the stretch of a bond to one of its atoms is too low, by up to about half where that atom is much the lighter.", "search": "The learned potential PET-MAD relaxed 32 starts, which were made by docking it at random sites. Another learned potential relaxed 48 more starts. DFT relaxed 5 of the proposed structures.", "known_errors": ["Against 9 binding energies of H, O and small molecules on Ru, Rh and Ir, derived from measurements, the mean absolute error was 0.33 eV (29% of the mean size) in rev-vdW-DF2, 0.49 (43%) in r²SCAN+rVV10, 0.33 (29%) in optB88-vdW and 0.29 (25%) in RPBE. In rev-vdW-DF2, all of them were too strong. RPBE's error is mostly that of NH₃ and two alkanes, which it binds too weakly or not at all. In rev-vdW-DF2, 7 differences between them of over 0.2 eV (0.61 on average) were 25% off, and 100% had the right sign. So rev-vdW-DF2 missed our pass mark (0.2 eV and 25%, with differences under 50% off and 85% right in sign). Trends between faces are barely tested. No measured case had a halogen, a precursor or a large ligand, or was on Mo or a compound.", "A random 75 early fragments were searched again, about three times as hard and from another seed. In rev-vdW-DF2 that found a state over 0.1 eV lower (3% of a mean formation energy) in 6 of them, by at most 0.8 eV. The larger ones among them had had about 50 to 65 starts on PET-MAD, where later ones have 112."], "adsorption_energy_eV": {"reaction": "F(g) → F*", "unpaired_electrons_in_the_gas": 1, "rev-vdW-DF2": -4.75, "r²SCAN+rVV10": -4.68, "optB88-vdW": -4.76, "RPBE": -4.2, "range": "0.56 eV, 12% of their mean size (0.08 eV without RPBE)", "signs": "agree"}, "formation_energy_eV": {"reaction": "HF(g) → F* + 0.5 H2(g)", "rev-vdW-DF2": -0.86, "r²SCAN+rVV10": -1.01, "optB88-vdW": -0.97, "RPBE": -0.52, "range": "0.49 eV, 58% of their mean size (0.15 eV without RPBE)", "signs": "agree"}, "desorption": {"about": "Whole, by detailed balance with an ideal gas, assuming that every collision sticks with no barrier, on 15 sites a nm². It may react sooner. The adsorbate's atoms vibrate harmonically on a rigid slab, with imaginary modes and those under 50 cm⁻¹ raised to that, which understates the entropy of what is loosely bound.", "°C": [200, 300, 400], "rev-vdW-DF2_zero_point_change_on_adsorbing_eV": 0.04, "free_energy_of_adsorption_at_10_Pa_eV": {"rev-vdW-DF2": [-3.75, -3.55, -3.34], "r²SCAN+rVV10": [-3.68, -3.47, -3.27], "optB88-vdW": [-3.76, -3.56, -3.35], "RPBE": [-3.2, -2.99, -2.79]}, "log10_rate_constant_per_s": {"rev-vdW-DF2": [-35.7, -26.9, -20.8], "r²SCAN+rVV10": [-34.9, -26.3, -20.3], "optB88-vdW": [-35.8, -27.1, -20.9], "RPBE": [-29.8, -22.1, -16.7], "range": [6.0, 5.0, 4.2], "range_without_RPBE": [0.9, 0.8, 0.6]}}, "in_rev-vdW-DF2": {"bonded": "F to 1 Al and 1 Co", "bonds_to_the_slab_Å": {"F1–Al(s)": [1.79], "F1–Co(s)": [2.11]}, "bader_charge_e": -0.85, "work_function_eV": {"clean": 5.0, "with_it": 5.12}, "d_band_centre_of_the_bonded_atoms_when_clean_eV": -0.72, "largest_move_of_a_slab_atom_Å": 0.11, "wavenumbers_cm-1": "83 199 431", "poses_and_their_eV_above_it_on_the_structures_mesh": [["F to 1 Al and 1 Co", 0.0], ["F to 1 Al", 0.02], ["F to 2 Al and 1 Co", 0.02]], "structure_Å": "F1 0.00 0.00 1.42; Al(s) -1.19 0.07 0.08; Co(s) 1.38 -0.07 -0.18"}, "run_times": ["a search for a fragment's poses with the learned potential PET-MAD (65 atoms): 57 s on 16 vCPUs (Intel Xeon).", "relaxations with a learned potential, and not DFT (65 atoms): 5 s on one shared H100.", "rev-vdW-DF2 relaxation of a slab, 6 runs (64 to 65 atoms): 17 to 118 s each on 16 vCPUs (AMD EPYC, Intel Xeon).", "rev-vdW-DF2 single point on a slab, with a search for lower electronic states, 4 runs (64 to 65 atoms): 13 to 434 s each on 16 vCPUs (AMD EPYC, Intel Xeon).", "r²SCAN+rVV10 single point on a slab, with a search for lower electronic states, 2 runs (64 to 65 atoms): 79 to 198 s each on 16 vCPUs (AMD EPYC, Intel Xeon).", "optB88-vdW single point on a slab, with a search for lower electronic states, 2 runs (64 to 65 atoms): 18 to 28 s each on 16 vCPUs (AMD EPYC).", "RPBE single point on a slab, with a search for lower electronic states, 2 runs (64 to 65 atoms): 18 to 27 s each on 16 vCPUs (AMD EPYC).", "rev-vdW-DF2 force constants of an adsorbate by finite differences in the DFT code (65 atoms): 35 s on 16 vCPUs (AMD EPYC)."]}